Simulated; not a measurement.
{"formula": "PbF2", "space_group": "Fm-3m", "property": "the optical frequencies, with the atoms that move in each", "method": {"name": "lattice dynamics at Γ, starting from the crystal as relaxed in vdW-DF2", "program": "VASP 6.6.1", "run_in": "vdW-DF2", "as_run": ["VASP calculated the vibrations at Γ from displacements in vdW-DF2, for the relaxed crystal."], "in_general": "The harmonic frequencies at the zone centre of the primitive cell are calculated in the ground state's own method and magnetic order, for a metal or an insulator. They leave out the longitudinal shift, anharmonicity and the rest of the zone, so they can't show that a crystal is stable. Against 15 or more crystals' measurements, r²SCAN's and HSE06's highest frequency was typically 2 or 3% off, more if soft. Our DFT code gives the force constants, or VASP the forces on displaced atoms, from which our own scripts take them. The scripts impose the crystal's symmetry and the acoustic sum rule, and find the modes."}, "notes": ["VASP calculated the vibrations at Γ from displacements in vdW-DF2, for the relaxed crystal."], "structure": {"cell": {"a": 6.08}, "sites": [["Pb", "4a", 0, 0, 0], ["F", "8c", 0.25, 0.25, 0.25]], "relaxed_in": "vdW-DF2", "starting_structure": "a measured one from the Crystallography Open Database"}, "values": {"lowest_optical_vibration_at_Γ_in_cm⁻¹": 109, "highest_vibration_at_Γ_without_the_longitudinal_shift_in_cm⁻¹": 238}, "notes_on_the_results": {"notes": ["Optical vibrations at Γ in cm⁻¹, each with the element that has the largest share of its kinetic energy: 109 (×3, 85% F), 238 (×3, 100% F). In a polar crystal these are the transverse frequencies.", "Each element's frequency in cm⁻¹, if one of its atoms moved in every primitive cell, all in step, with the other atoms held, as a root mean square over sites and directions: Pb 43 and F 183. The root mean square of all the frequencies at Γ, with the three acoustic ones as zero, is 151 cm⁻¹."]}, "run_times": {"this_calculation": ["VASP, vdW-DF2 forces in one displaced cell for Γ phonons, 2 runs (3 atoms, 6×6×6 k-mesh): 19 to 23 s each on 16 vCPUs (AMD EPYC)."]}}